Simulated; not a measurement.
{"material": "amorphous Al₄₀Sn₃₀In₂₀Ga₁₀ oxide", "nominal_atomic_percent": {"Al": 15.09, "Ga": 3.77, "In": 7.55, "O": 62.26, "Sn": 11.32}, "how_its_cells_were_made": "The learned potential PET-MAD-S 1.6 cooled 6 melts of about 98 atoms (starting temperature 3400 to 3800 K) at 75 to 84 K/ps, with its pressure corrected to DFT's, to 45% of their starting temperature, and then to 300 K in a few ps. VASP, in r²SCAN+rVV10 without spin, then relaxed each glass's atoms and volume at 0 K. Springs kept the hot anions from pairing. So fast a quench leaves more disorder than a real glass has, and the composition may really crystallise or unmix.", "cell": "Number 3 of 6. One cell's values scatter about the glass's.", "atoms_in_the_cell": {"Al": 15, "Ga": 4, "In": 7, "O": 63, "Sn": 12}, "structure": {"method": "A learned potential's quench, last relaxed in r²SCAN+rVV10 by our DFT code.", "cubic_cell_side_angstrom": 10.705, "positions_angstrom": {"Al": [[0.76, 0.49, 6.04], [5.54, 10.6, 2.44], [4.12, 7.93, 1.43], [1.77, 4.47, 2.61], [7.73, 1.69, 8.76], [0.33, 8.46, 5.93], [6.14, 10.24, 4.99], [3.1, 1.71, 4.06], [2.97, 5.79, 10.44], [2.39, 8.69, 9.5], [8.74, 4.79, 9.55], [3.76, 3.15, 1.52], [8.07, 10.38, 0.21], [0.58, 5.32, 5.48], [9.1, 7.88, 3.51]], "Ga": [[9.24, 2.64, 4.52], [5.38, 5.56, 6.08], [2.74, 4.81, 7.67], [8.27, 4.32, 6.59]], "In": [[5.85, 10.09, 7.99], [9.23, 4.93, 2.16], [10.44, 2.32, 0.69], [6.5, 7.34, 10.23], [5.95, 7.1, 3.48], [7.21, 2.42, 1.14], [9.83, 9.97, 8.51]], "O": [[1.01, 1.02, 1.66], [8.97, 3.92, 0.34], [1.66, 9.43, 2.51], [9.54, 6.41, 10.01], [1.64, 1.43, 7.39], [0.72, 8.18, 9.44], [1.82, 5.58, 9.11], [3.34, 1.88, 0.38], [7.3, 9.73, 6.21], [9.56, 9.23, 2.48], [5.4, 3.14, 2.08], [9.46, 1.37, 8.23], [4.31, 2.44, 5.15], [9.55, 1.51, 3.13], [2.78, 3.1, 3.02], [5.68, 5.04, 4.32], [2.1, 8.41, 5.19], [9.41, 8.05, 7.35], [5.6, 7.02, 1.37], [5.9, 9.24, 3.53], [4.42, 9.63, 1.21], [4.67, 10.06, 6.03], [6.26, 2.45, 9.93], [5.45, 7.44, 5.63], [0.76, 6.72, 6.61], [0.64, 6.92, 1.64], [6.78, 0.33, 1.3], [8.65, 6.82, 2.15], [0.74, 9.74, 7.19], [1.72, 0.84, 4.57], [7.62, 2.99, 5.45], [3.59, 7.32, 2.97], [3.07, 7.55, 0.06], [9.68, 4.54, 5.21], [6.5, 1.37, 7.37], [0.23, 3.83, 2.17], [0.9, 2.64, 9.63], [3.5, 8.55, 8.19], [3.5, 3.21, 8.36], [7.88, 3.5, 2.9], [7.86, 8.58, 0.34], [9.88, 9.89, 10.59], [10.35, 1.97, 5.87], [1.57, 5.52, 4.0], [9.91, 4.72, 8.1], [2.86, 4.72, 1.15], [7.81, 7.46, 4.57], [7.89, 3.53, 8.34], [7.56, 10.56, 9.17], [7.24, 5.82, 6.79], [3.94, 0.74, 2.84], [1.37, 4.13, 6.61], [5.5, 3.99, 7.1], [6.27, 1.0, 3.94], [6.35, 8.07, 8.27], [2.24, 10.35, 10.11], [10.55, 7.46, 4.41], [10.44, 9.99, 5.03], [7.14, 5.46, 9.81], [3.65, 6.02, 6.65], [8.68, 1.43, 0.05], [4.17, 0.68, 8.37], [4.49, 5.46, 9.65]], "Sn": [[0.12, 10.69, 3.2], [4.7, 2.09, 7.05], [1.64, 7.55, 3.32], [9.85, 8.0, 0.69], [6.16, 3.07, 4.01], [7.52, 7.8, 6.56], [0.13, 2.79, 7.68], [2.56, 1.5, 9.23], [0.11, 6.59, 8.46], [2.73, 0.06, 1.34], [3.71, 8.22, 6.3], [5.84, 4.17, 9.07]]}}, "density": {"method": "The volume that VASP's r²SCAN+rVV10 gave after the learned potential's quench.", "known_error": "It was 4% from the measured density (root mean square) in 45 oxide glasses and dense films.", "g_per_cm3": 5.31}, "thermal_conductivity": {"method": "Calculated by the harmonic theory of Allen and Feldman, in r²SCAN+rVV10 without spin, by our plane-wave PAW DFT code. That relaxed the cell's atoms again at its volume, to 0.003 eV/Å, and found its force constants by perturbation theory, at 500 eV and Γ. They were interpolated to 4×4×4 wavevectors, with the long-ranged forces of the Born charges. A mode's diffusivity sums its couplings to the others by the heat flux, and we gave that sum's delta function a Gaussian's standard deviation of 1.2 meV, which is four spacings of the lower half of the modes. The modes have Bose–Einstein statistics, and the structure is frozen at every temperature. Anharmonicity, the long free paths of sound waves, any electrons' heat and a film's interfaces are left out.", "known_error": "It usually reads low, and it failed its check on films. For about 55 bulk oxide glasses at room temperature, it gave a median 0.8 of the measured value, and 0.65 to 1.1 for eight in ten. About a quarter of those were measured as diffusivities, which we multiplied by our own heat capacities. For 19 oxide and nitride films the median was 0.8 too, but that range was 0.5 to 1.6, and it predicted the changes between one laboratory's films no better than assuming none. In–Zn and In–Ga–Zn oxides read 0.45 to 0.75, and no oxide of Hf or Zr could be checked. Other temperatures are nearly unchecked, and the cold values can be much lower still, as Si₃N₄'s was at 100 K.", "at_300_k_w_per_m_k": 0.853, "along_x_y_and_z_at_300_k_w_per_m_k": [0.799, 0.896, 0.865], "by_temperature_w_per_m_k": {"100 K": 0.422, "150 K": 0.585, "200 K": 0.705, "250 K": 0.791, "300 K": 0.853, "400 K": 0.932, "500 K": 0.977, "600 K": 1.0}}, "dielectric_response": {"method": "Perturbation theory in r²SCAN+rVV10 by our DFT code, on a shifted 2×2×2 mesh, with the ions' part from the harmonic modes at Γ. One soft mode can dominate that part in a cell.", "known_error": "These weren't themselves checked against measurements. In 356 oxide cells both constants were a median 2% above those of a method in VASP, whose static constant erred by about 25% against measured oxides. That one was 1.6 to 1.8 times too high for five of nine films with much La or Zr, and only 0.4 to 0.6 of the four highest measured constants, those of Nb₂O₅, SrTa₂O₆, LaLuO₃ and a bismuth borate.", "electronic_dielectric_constant": 3.63, "static_dielectric_constant": 13.0, "mean_born_charges_e": {"Al": 2.84, "Ga": 2.95, "In": 3.26, "O": -1.98, "Sn": 3.98}}, "run_times": ["r²SCAN+rVV10 relaxation, perturbation theory with a field and Allen–Feldman sums in our DFT code (101 atoms): 620 s on 16 vCPUs (AMD EPYC)."]}